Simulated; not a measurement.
{"subject": "A step of wet etching: the Si–O bond of Si(CH₃)₃–OSiH₃, attacked in water by F⁻ with NH₄⁺, with 3 further water molecules", "context": "The cluster is a free molecule that stands for one site of a low-k organosilicate, with no lattice to hold it. The etchant is met in ammonium fluoride. Clusters and etchants are crossed systematically, so this needn't be a workable etch, and one step's rate isn't a film's etch rate.", "cluster_smiles": "C[Si:1](C)(C)[O:2][SiH3]", "etchant_smiles": "[F-:3].[NH4+]", "numbered_atoms": "1 is the centre, 2 leaves it, and 3 or an atom like it attacks. Protons on N, O, S and halogens are free to move, so the names are of the starting forms.", "total_charge": 0, "method": {"search": "A learned potential (OrbMol-v2), with a correction for the solvent that we fitted to DFT, searched at random for the complexes, intermediates and saddles, with protons passing directly or by way of the other molecules. It kept only paths on which the named etchant breaks the named bond, though a water may bind the centre too, and which leave the cluster's other bonds whole. So an attack by another of the molecules, on another bond or on a capping group may be faster. Most of that search ran on a quicker network that we taught to copy the potential, which then refined the lowest. All structures are closed shells, so no path by way of radicals, or of the solid's own electrons and holes, was searched.", "structures_and_vibrations": "B3LYP-D4 in PySCF, in a C-PCM continuum of water with SMD's radii (but at least 2 Å for metals), then converged the lowest candidates, followed each saddle downhill to both its ends by relaxations in short steps, and gave the vibrations, by differences of its forces. Its basis is def2-SVP on H to F, and def2-TZVP on heavier atoms without the main groups' f functions, with diffuse functions on N, chalcogens and halogens. Every structure, vibration and energy here is from DFT or beyond. ", "energies": "Final energies are single points by PySCF, in the def2-TZVPD basis with density fitting, in SMD's continuum of water at 25 °C, with SMD18's radii for Br and I and at least 2 Å for each metal. Elements past Kr have def2's scalar-relativistic core potentials, and there is no other relativity, no spin–orbit coupling and no counterpoise correction. The second continuum is C-PCM, with 1.2 times the van der Waals radii (1.32 Å for H, and at least 2.4 Å for metals) and no surface tensions. The values in a vacuum are on the same structures. There most ions with two or more negative charges don't bind their last electrons, which only the basis holds in. CCSD(T) is a composite estimate of its basis limit in a vacuum, with ωB97M-V's solvation energy added: Hartree–Fock in quadruple zeta, MP2's correlation extrapolated from triple and quadruple zeta (both by PySCF), and Psi4's DLPNO-CCSD(T) less its local MP2 in triple zeta, with its normal cut-offs, but for a tight one on pairs and looser ones on triples. The bases are jun-cc-pV(n+d)Z for H, B to F and Al to Cl, cc-pwCVnZ for the d block, and aug-cc-pwCVnZ less its highest diffuse shell for the heavier p block, with core potentials from Cu on. The d block's outer cores and the heavier p block's d shells are correlated, and other cores are frozen. On 14 small reactions of ours, the local approximation was 0.014 eV (0.6% of their mean size) from canonical CCSD(T) on average, and at most 0.04 eV (3%), and bound every complex a little too weakly.", "charges_and_bond_orders": "Charges, Wiberg's bond orders (both in intrinsic atomic orbitals) and frontier levels are ωB97M-V's in SMD. Atoms are numbered by their lines in that point's own structure, and angles are in degrees.", "free_energies": "A free energy adds to each method's energy the zero-point and thermal terms of a rigid rotor and harmonic oscillator, with Grimme's free-rotor entropy for soft modes, at 1 mol/L. Each state is the lowest arrangement that was found for it, with no symmetry number or entropy of conformers, so values are for one bond. Changes of conformer and of hydrogen bonds, the moves of protons away from an intermediate's centre or within the reactants' and products' complexes, and a metal's uptake of water are all taken to be fast.", "barriers_and_rates": "The barrier is the largest rise in free energy along the path, from the separate reactants, their complex, or any intermediate that is reached before that rise's top. B3LYP-D4, with estimated thermal terms, judges which minima off the path are so reached. But where such a minimum seemed deep enough to raise the barrier, and its way in lay within about 30 kJ/mol of that top, ωB97M-V at 25 °C settles it for all methods. Every method's barrier is along the path that is lowest by ωB97M-V, which needn't be its own lowest. Rates are Eyring's, with no tunnelling or recrossing. The continuum is that of pure water at 25 °C at every temperature, which is a rough stand-in for a hot or concentrated bath, and its own entropy is counted in the energy. Bringing molecules together costs a gas's entropy here, so a barrier from the separate reactants probably grows too fast with temperature, by roughly 15 kJ/mol in 100 K, and these rates give no reliable activation energy."}, "known_errors": "These calculations missed their check against measurements, in every method. On 31 measured rates of molecules in water, ωB97M-V's barriers are 13 kJ/mol (17%) off on average, which is over a hundredfold in rate. It orders 49 of 53 clearly different pairs of molecules' rates rightly, but its differences are about as far off as the measured ones are large. Against 19 etch rates of Si, Ge and their compounds, each taken as one site's barrier, it's 27 kJ/mol (30%) off, and orders only 16 of 21 clear pairs rightly, so it doesn't predict selectivities. Its 22 activation energies are 30 kJ/mol (51%) too low on average. No molecule tested an oxidation, fluoride's attack on Si, or any bond of Si or Ge but Si–O, and nothing tested HfO₂, ZrO₂, a low-k film or any III–V compound but AlN. For Si–O bonds, ωB97M-V's barriers are 13 kJ/mol (19%) too high on average for four methylsiloxanes with H₃O⁺ and OH⁻, but 30 (30%) too low against six etch rates of silica. In our own tests, three new searches in place of the one, with an earlier and less thorough way of following them up, moved 102 barriers by 4 kJ/mol (6%) on average, 13 of them by over 10, and by at most 26. Converging and vibrating the structures again in a triple-zeta basis on every atom moved 21 smaller cases' barriers by 1.2 kJ/mol (1.4%) on average, and by at most 4. The forces leave out the grid's response. Adding it, on a finer grid, moved 34 structures' free energies by 0.3 kJ/mol on average (0.4% of a typical barrier), and by at most 3.", "separate_reactants": {"about": "The zero of every level is the cluster alone at 1 mol/L, and the etchant together with its waters at 1 mol/L, each in the continuum. That leaves out the coming together of F⁻ and NH₄⁺ from a dilute bath, whose free energy is −6 kJ/mol by ωB97M-V at 1 mol/L, from three waters round each. The etchant's waters are arranged as in a further search, for forms with fewer hydrogen bonds, whose softer vibrations lower the free energy. ", "cluster": {"centre": "Si2", "centre's_charge": 1.59, "centre's_neighbours": [{"atoms": "Si2–O5", "group": "O(Si), which leaves", "length_ang": 1.673, "bond_order": 0.7, "charge": -1.01, "hydrogen_bonds_accepted": 0}, {"atoms": "Si2–C1", "group": "CH₃", "length_ang": 1.865, "bond_order": 0.82, "charge": -0.92, "angle_from_the_leaving_atom": 108}, {"atoms": "Si2–C3", "group": "CH₃", "length_ang": 1.862, "bond_order": 0.84, "charge": -0.91, "angle_from_the_leaving_atom": 107}, {"atoms": "Si2–C4", "group": "CH₃", "length_ang": 1.865, "bond_order": 0.82, "charge": -0.92, "angle_from_the_leaving_atom": 108}], "highest_filled_eV": -10.222, "lowest_empty_eV": 1.002}, "etchant_with_its_waters": {"molecules": "F⁻ + NH₄⁺ + 3 H₂O", "highest_filled_eV": -11.274, "imaginary_modes_counted_as_real_per_cm": ["50i", "33i", "23i", "15i"]}}, "mechanism": "associative: the centre takes a new group, and the bond breaks afterwards", "lowest_path_found": [{"point": "the reactants' complex", "molecules": "Si₂C₃H₁₂O + F⁻ + NH₄⁺ + 3 H₂O", "free_energy_at_25_C_kJ_per_mol": {"ωB97M-V": 43.6, "PBE0-D3(BJ)": 38.6, "r²SCAN-D4": 40.5, "LC-ωPBE-D3(BJ)": 44.2, "ωB97M-V in C-PCM": 44.4}, "energy_without_thermal_terms_by_ωB97M-V_kJ_per_mol": -31.4, "centre": "Si2", "centre's_charge": 1.56, "centre's_neighbours": [{"atoms": "Si2–O5", "group": "O(Si), which leaves", "length_ang": 1.697, "bond_order": 0.67, "charge": -0.99, "hydrogen_bonds_accepted": 2}, {"atoms": "Si2–C1", "group": "CH₃", "length_ang": 1.859, "bond_order": 0.85, "charge": -0.9, "angle_from_the_leaving_atom": 106}, {"atoms": "Si2–C3", "group": "CH₃", "length_ang": 1.862, "bond_order": 0.84, "charge": -0.91, "angle_from_the_leaving_atom": 108}, {"atoms": "Si2–C4", "group": "CH₃", "length_ang": 1.862, "bond_order": 0.84, "charge": -0.91, "angle_from_the_leaving_atom": 107}]}, {"point": "saddle 1", "what": "Between the two ends of its descents, Si2–F7 forms.", "unstable_mode_per_cm": "102i", "that_mode_mostly_changes": ["Si2–F7"], "free_energy_at_25_C_kJ_per_mol": {"ωB97M-V": 92.8, "PBE0-D3(BJ)": 96.7, "r²SCAN-D4": 94.3, "LC-ωPBE-D3(BJ)": 101.1, "ωB97M-V in C-PCM": 88.5}, "energy_without_thermal_terms_by_ωB97M-V_kJ_per_mol": 15.0, "centre": "Si2", "centre's_charge": 1.54, "centre's_neighbours": [{"atoms": "Si2–O5", "group": "O(Si), which leaves", "length_ang": 1.784, "bond_order": 0.54, "charge": -1.01, "hydrogen_bonds_accepted": 1}, {"atoms": "Si2–C1", "group": "CH₃", "length_ang": 1.878, "bond_order": 0.84, "charge": -0.89, "angle_from_the_leaving_atom": 97}, {"atoms": "Si2–C3", "group": "CH₃", "length_ang": 1.883, "bond_order": 0.83, "charge": -0.88, "angle_from_the_leaving_atom": 97}, {"atoms": "Si2–C4", "group": "CH₃", "length_ang": 1.879, "bond_order": 0.84, "charge": -0.88, "angle_from_the_leaving_atom": 97}, {"atoms": "Si2–F7", "group": "F", "length_ang": 2.224, "bond_order": 0.2, "charge": -0.72, "hydrogen_bonds_accepted": 1, "angle_from_the_leaving_atom": 177}]}, {"point": "intermediate 1", "what": "an adduct", "molecules": "Si₂C₃H₁₂OF⁻ + NH₄⁺ + 3 H₂O", "free_energy_at_25_C_kJ_per_mol": {"ωB97M-V": 85.6, "PBE0-D3(BJ)": 90.0, "r²SCAN-D4": 86.9, "LC-ωPBE-D3(BJ)": 94.5, "ωB97M-V in C-PCM": 81.9}, "energy_without_thermal_terms_by_ωB97M-V_kJ_per_mol": 7.4, "centre": "Si2", "centre's_charge": 1.55, "centre's_neighbours": [{"atoms": "Si2–O5", "group": "O(Si), which leaves", "length_ang": 1.851, "bond_order": 0.47, "charge": -1.01, "hydrogen_bonds_accepted": 1}, {"atoms": "Si2–C1", "group": "CH₃", "length_ang": 1.888, "bond_order": 0.83, "charge": -0.88, "angle_from_the_leaving_atom": 93}, {"atoms": "Si2–C3", "group": "CH₃", "length_ang": 1.887, "bond_order": 0.82, "charge": -0.88, "angle_from_the_leaving_atom": 93}, {"atoms": "Si2–C4", "group": "CH₃", "length_ang": 1.888, "bond_order": 0.82, "charge": -0.88, "angle_from_the_leaving_atom": 91}, {"atoms": "Si2–F7", "group": "F", "length_ang": 1.963, "bond_order": 0.31, "charge": -0.68, "hydrogen_bonds_accepted": 1, "angle_from_the_leaving_atom": 178}]}, {"point": "saddle 2", "what": "Between the two ends of its descents, Si2–O5 breaks.", "unstable_mode_per_cm": "106i", "that_mode_mostly_changes": ["Si2–O5"], "free_energy_at_25_C_kJ_per_mol": {"ωB97M-V": 85.9, "PBE0-D3(BJ)": 89.1, "r²SCAN-D4": 86.1, "LC-ωPBE-D3(BJ)": 94.5, "ωB97M-V in C-PCM": 84.9}, "energy_without_thermal_terms_by_ωB97M-V_kJ_per_mol": 17.8, "centre": "Si2", "centre's_charge": 1.58, "centre's_neighbours": [{"atoms": "Si2–O5", "group": "O(Si), which leaves", "length_ang": 2.354, "bond_order": 0.19, "charge": -1.02, "hydrogen_bonds_accepted": 2}, {"atoms": "Si2–C1", "group": "CH₃", "length_ang": 1.873, "bond_order": 0.84, "charge": -0.89, "angle_from_the_leaving_atom": 87}, {"atoms": "Si2–C3", "group": "CH₃", "length_ang": 1.874, "bond_order": 0.84, "charge": -0.89, "angle_from_the_leaving_atom": 83}, {"atoms": "Si2–C4", "group": "CH₃", "length_ang": 1.876, "bond_order": 0.84, "charge": -0.88, "angle_from_the_leaving_atom": 83}, {"atoms": "Si2–F7", "group": "F", "length_ang": 1.743, "bond_order": 0.48, "charge": -0.62, "hydrogen_bonds_accepted": 1, "angle_from_the_leaving_atom": 178}], "other_imaginary_modes_counted_as_real_per_cm": ["10i", "2i"]}, {"point": "the products' complex", "molecules": "SiC₃H₉F + SiH₃O⁻ + NH₄⁺ + 3 H₂O", "free_energy_at_25_C_kJ_per_mol": {"ωB97M-V": 58.9, "PBE0-D3(BJ)": 52.5, "r²SCAN-D4": 50.6, "LC-ωPBE-D3(BJ)": 64.6, "ωB97M-V in C-PCM": 56.9}, "energy_without_thermal_terms_by_ωB97M-V_kJ_per_mol": -5.7, "centre": "Si2", "centre's_charge": 1.64, "centre's_neighbours": [{"atoms": "Si2–O5", "group": "O(Si), which leaves", "length_ang": 4.776, "bond_order": 0, "charge": -1.04, "hydrogen_bonds_accepted": 3}, {"atoms": "Si2–C1", "group": "CH₃", "length_ang": 1.854, "bond_order": 0.85, "charge": -0.92}, {"atoms": "Si2–C3", "group": "CH₃", "length_ang": 1.855, "bond_order": 0.85, "charge": -0.92}, {"atoms": "Si2–C4", "group": "CH₃", "length_ang": 1.855, "bond_order": 0.84, "charge": -0.91}, {"atoms": "Si2–F7", "group": "F", "length_ang": 1.669, "bond_order": 0.58, "charge": -0.58, "hydrogen_bonds_accepted": 2}]}], "barrier": {"at_25_C_kJ_per_mol": {"ωB97M-V": 92.8, "PBE0-D3(BJ)": 96.7, "r²SCAN-D4": 94.3, "LC-ωPBE-D3(BJ)": 101.1, "ωB97M-V in C-PCM": 88.5}, "range_over_the_methods_kJ_per_mol": 12.6, "that_range_as_percent_of_ωB97M-V's_barrier": 14, "by_ωB97M-V_it_runs": "from the separate reactants to saddle 1", "its_parts_by_ωB97M-V_kJ_per_mol": {"energy_in_a_vacuum": -59.4, "the_continuum": 74.4, "zero_point_energy": 13.2, "thermal_enthalpy": -5.9, "minus_T_times_entropy": 70.5}, "the_same_rise_by_the_structures'_B3LYP-D4_kJ_per_mol": 104.3}, "rates": [{"celsius": 25, "barrier_by_ωB97M-V_kJ_per_mol": 92.8, "log10_of_the_rate_per_second_with_1_mol_per_L_of_etchant_with_its_parts_together": {"ωB97M-V": -3.5, "PBE0-D3(BJ)": -4.1, "r²SCAN-D4": -3.7, "LC-ωPBE-D3(BJ)": -4.9, "ωB97M-V in C-PCM": -2.7}}, {"celsius": 80, "barrier_by_ωB97M-V_kJ_per_mol": 105.0, "log10_of_the_rate_per_second_with_1_mol_per_L_of_etchant_with_its_parts_together": {"ωB97M-V": -2.7, "PBE0-D3(BJ)": -3.2, "r²SCAN-D4": -2.9, "LC-ωPBE-D3(BJ)": -3.9, "ωB97M-V in C-PCM": -2.0}}], "another_path": {"mechanism": "direct: no adduct of the new group was found to lie on the path", "points": ["the reactants' complex", {"point": "saddle 3", "what": "Between the two ends of its descents, Si2–F7 forms and Si2–O5 breaks.", "unstable_mode_per_cm": "62i", "that_mode_mostly_changes": ["Si2–O5"], "free_energy_at_25_C_kJ_per_mol": {"ωB97M-V": 95.1, "PBE0-D3(BJ)": 99.2, "r²SCAN-D4": 94.7, "LC-ωPBE-D3(BJ)": 105.2, "ωB97M-V in C-PCM": 96.7}, "energy_without_thermal_terms_by_ωB97M-V_kJ_per_mol": 35.6, "centre": "Si2", "centre's_charge": 1.58, "centre's_neighbours": [{"atoms": "Si2–O5", "group": "O(Si), which leaves", "length_ang": 2.711, "bond_order": 0.1, "charge": -1.08, "hydrogen_bonds_accepted": 1}, {"atoms": "Si2–C1", "group": "CH₃", "length_ang": 1.865, "bond_order": 0.85, "charge": -0.9, "angle_from_the_leaving_atom": 80}, {"atoms": "Si2–C3", "group": "CH₃", "length_ang": 1.867, "bond_order": 0.86, "charge": -0.88, "angle_from_the_leaving_atom": 78}, {"atoms": "Si2–C4", "group": "CH₃", "length_ang": 1.861, "bond_order": 0.86, "charge": -0.89, "angle_from_the_leaving_atom": 87}, {"atoms": "Si2–F7", "group": "F", "length_ang": 1.723, "bond_order": 0.5, "charge": -0.59, "hydrogen_bonds_accepted": 2, "angle_from_the_leaving_atom": 173}], "other_imaginary_modes_counted_as_real_per_cm": ["16i", "13i"]}, "the products' complex"], "barrier_at_25_C_kJ_per_mol": {"ωB97M-V": 95.1, "PBE0-D3(BJ)": 99.2, "r²SCAN-D4": 94.7, "LC-ωPBE-D3(BJ)": 105.2, "ωB97M-V in C-PCM": 96.7}}, "net_reaction": {"about": "That bond's reaction with the neutral reagent, between separate molecules in the continuum with no explicit water, each at 1 mol/L but for water, which is pure. Against eight measured equilibria, ωB97M-V's net reactions are 28 kJ/mol (109%) too favourable for the four in which HF replaces a borate's OH, and 6 (47%) off on average for the rest. Against the NBS tables (Wagman et al., J. Phys. Chem. Ref. Data 11, Suppl. 2, 1982), ωB97M-V in SMD hydrates a lone HF 14 kJ/mol (43%) too weakly, and a water 4 kJ/mol (16%) too strongly, which by itself makes the side with HF too high.", "smiles": "C[Si](C)(C)O[SiH3] + F >> C[Si](C)(C)F + O[SiH3]", "free_energy_at_25_C_kJ_per_mol": {"ωB97M-V": -36.6, "PBE0-D3(BJ)": -34.0, "r²SCAN-D4": -38.8, "LC-ωPBE-D3(BJ)": -33.3, "CCSD(T)": -33.9, "ωB97M-V in C-PCM": -33.4}, "energy_without_thermal_terms_by_ωB97M-V_kJ_per_mol": -31.1}, "starts_in_the_search": 11930, "series": ["Si–OSiH₃, with OH or CH₃ on the centre, in which what changes is the number of CH₃ groups on the centre", "Si–OSiH₃, with F or CH₃ on the centre, in which what changes is the number of CH₃ groups on the centre", "Si–OSiH₃, with OSiH₃ or CH₃ on the centre, in which what changes is the number of CH₃ groups on the centre", "Si(CH₃)₂R–OSiH₃, in which what changes is the group R on the centre", "Si(CH₃)₃–OSiH₃ with each etchant"], "structures_ang": {"the separate cluster": ["C 0.764 1.252 1.228", "Si 0.421 -0.185 0.090", "C 1.201 -1.754 0.718", "C 0.972 0.202 -1.650", "O -1.230 -0.450 0.065", "Si -2.669 0.259 -0.264", "H 1.847 1.455 1.278", "H 0.409 1.042 2.251", "H 0.264 2.168 0.873", "H 2.298 -1.651 0.758", "H 0.963 -2.605 0.058", "H 0.844 -1.995 1.733", "H 0.472 1.108 -2.032", "H 0.740 -0.631 -2.334", "H 2.061 0.376 -1.682", "H -2.909 1.408 0.646", "H -3.740 -0.747 -0.069", "H -2.708 0.747 -1.667"], "the reactants' complex": ["C -1.667 0.793 0.195", "Si -0.089 1.343 1.010", "C -0.098 3.165 1.398", "C 0.297 0.323 2.518", "O 1.151 1.055 -0.112", "Si 2.660 1.693 -0.363", "F -0.333 -1.985 -2.833", "N 1.012 -1.934 -0.581", "O -1.212 -2.885 0.944", "O -2.442 -2.647 -1.494", "O 0.089 0.619 -2.889", "H -2.502 0.857 0.912", "H -1.591 -0.250 -0.146", "H -1.911 1.425 -0.674", "H -0.905 3.395 2.113", "H 0.854 3.486 1.852", "H -0.268 3.764 0.488", "H -0.477 0.467 3.290", "H 0.334 -0.750 2.271", "H 1.269 0.611 2.952", "H 2.553 2.981 -1.090", "H 3.345 1.917 0.934", "H 3.421 0.717 -1.176", "H 1.212 -0.943 -0.383", "H 0.331 -2.295 0.121", "H 1.880 -2.475 -0.545", "H 0.554 -2.005 -1.538", "H -1.748 -2.818 0.113", "H -1.536 -2.170 1.512", "H -2.786 -3.478 -1.854", "H -1.655 -2.411 -2.068", "H 0.357 0.789 -1.970", "H -0.096 -0.356 -2.909"], "saddle 1": ["C 1.902 -1.538 1.880", "Si 0.678 -0.609 0.801", "C 0.753 -0.912 -1.056", "C -0.035 0.994 1.472", "O -0.749 -1.624 1.143", "Si -0.987 -3.222 1.381", "F 2.387 0.731 0.321", "N 1.899 2.483 -1.475", "O -3.007 -0.341 0.332", "O -0.895 3.004 -1.677", "O -2.327 0.714 -2.092", "H 2.896 -1.071 1.895", "H 1.525 -1.594 2.915", "H 2.019 -2.576 1.521", "H 1.781 -1.132 -1.382", "H 0.105 -1.749 -1.356", "H 0.419 -0.018 -1.605", "H -0.293 1.680 0.650", "H -0.944 0.817 2.066", "H 0.701 1.510 2.108", "H -0.217 -4.048 0.411", "H -2.432 -3.519 1.207", "H -0.587 -3.640 2.751", "H 0.874 2.665 -1.556", "H 2.248 2.145 -2.377", "H 2.102 1.743 -0.705", "H 2.378 3.361 -1.253", "H -2.193 -0.798 0.665", "H -3.165 0.375 0.965", "H -1.421 2.179 -1.840", "H -1.120 3.595 -2.411", "H -1.726 0.064 -2.487", "H -2.569 0.328 -1.211"], "intermediate 1": ["C 2.077 -1.588 1.607", "Si 0.849 -0.595 0.573", "C 0.437 -1.190 -1.170", "C 0.253 1.089 1.187", "O -0.625 -1.426 1.323", "Si -0.961 -2.048 2.788", "F 2.377 0.318 -0.254", "N 1.818 2.078 -2.125", "O -2.854 -0.743 -0.026", "O -0.870 2.837 -1.751", "O -2.463 0.690 -2.306", "H 1.960 -1.350 2.679", "H 1.880 -2.668 1.496", "H 3.125 -1.399 1.336", "H 0.173 -0.338 -1.818", "H 1.319 -1.674 -1.621", "H -0.399 -1.903 -1.193", "H 0.160 1.065 2.286", "H 0.905 1.931 0.914", "H -0.757 1.288 0.792", "H -0.358 -3.395 2.988", "H -2.436 -2.192 2.928", "H -0.484 -1.181 3.903", "H 1.942 1.659 -3.052", "H 0.816 2.367 -2.006", "H 2.421 2.904 -2.055", "H 2.076 1.373 -1.374", "H -3.383 -0.224 0.598", "H -2.025 -0.982 0.474", "H -0.959 2.984 -0.797", "H -1.449 2.054 -1.938", "H -1.985 0.102 -2.910", "H -2.582 0.156 -1.477"], "saddle 2": ["C -0.191 -1.663 -0.178", "Si -1.409 -0.260 -0.414", "C -1.294 0.733 -1.999", "C -2.266 0.427 1.107", "O 0.322 1.178 0.280", "Si 0.221 2.787 0.429", "F -2.730 -1.281 -0.914", "N 1.320 -0.095 2.394", "O 2.472 0.422 -1.091", "O 3.712 -0.816 1.004", "O -2.522 -3.308 -2.739", "H -0.457 -2.236 0.726", "H -0.267 -2.353 -1.034", "H 0.855 -1.348 -0.090", "H -1.641 1.767 -1.846", "H -0.254 0.784 -2.356", "H -1.912 0.281 -2.791", "H -3.208 -0.110 1.300", "H -1.626 0.334 1.998", "H -2.503 1.495 0.984", "H -1.120 3.336 0.077", "H 1.208 3.489 -0.447", "H 0.507 3.230 1.829", "H 1.473 0.527 3.192", "H 0.858 0.439 1.579", "H 0.726 -0.875 2.689", "H 2.234 -0.460 2.049", "H 1.643 0.733 -0.616", "H 2.911 1.229 -1.396", "H 3.337 -0.397 0.187", "H 3.815 -1.753 0.784", "H -2.588 -2.581 -2.085", "H -1.626 -3.657 -2.615"], "the products' complex": ["C -3.735 1.072 0.729", "Si -2.079 1.545 0.041", "C -2.140 3.037 -1.060", "C -0.756 1.652 1.337", "O 1.632 -1.342 0.877", "Si 2.170 -0.768 2.286", "F -1.624 0.281 -0.949", "N 1.321 0.057 -1.356", "O 2.879 -3.162 -0.549", "O -0.868 -2.201 0.496", "O 2.628 -1.925 -2.972", "H -4.477 0.939 -0.075", "H -3.671 0.135 1.306", "H -4.100 1.865 1.403", "H -2.882 2.910 -1.864", "H -1.156 3.231 -1.518", "H -2.423 3.926 -0.471", "H -0.708 0.725 1.929", "H 0.233 1.830 0.885", "H -0.970 2.487 2.025", "H 2.635 0.650 2.188", "H 3.328 -1.554 2.814", "H 1.125 -0.793 3.356", "H 1.757 0.984 -1.348", "H 0.317 0.161 -1.540", "H 1.756 -0.536 -2.091", "H 1.457 -0.437 -0.407", "H 2.404 -2.498 0.043", "H 2.383 -3.988 -0.455", "H -1.252 -1.494 -0.045", "H 0.062 -1.887 0.678", "H 2.720 -2.469 -2.147", "H 2.035 -2.432 -3.546"], "saddle 3": ["C -0.863 -1.080 -0.810", "Si -0.798 0.542 0.108", "C 0.620 0.974 1.244", "C -1.650 1.965 -0.737", "O 1.229 0.899 -1.658", "Si 1.939 2.306 -1.953", "F -1.974 0.167 1.310", "N 2.495 -1.237 -0.993", "O -0.810 -1.974 2.755", "O 1.607 -2.549 1.467", "O -4.645 -0.407 0.717", "H -1.919 -1.377 -0.914", "H -0.420 -1.011 -1.812", "H -0.348 -1.875 -0.251", "H 1.128 1.888 0.910", "H 0.236 1.144 2.262", "H 1.366 0.168 1.294", "H -2.674 1.669 -1.018", "H -1.721 2.829 -0.056", "H -1.121 2.282 -1.646", "H 1.500 3.404 -1.032", "H 1.678 2.825 -3.336", "H 3.433 2.247 -1.821", "H 2.138 -1.640 -0.105", "H 1.954 -0.293 -1.271", "H 2.377 -1.932 -1.735", "H 3.496 -1.049 -0.889", "H -1.378 -2.760 2.746", "H -1.344 -1.277 2.330", "H 0.753 -2.319 1.902", "H 2.274 -2.439 2.160", "H -4.844 0.104 -0.082", "H -3.713 -0.192 0.914"]}, "run_times": ["search by a learned potential (OrbMol-v2) plus a model of solvation (33 atoms): 877 s on 32 vCPUs (AMD EPYC).", "convergence of saddles, with the descents to their ends, by B3LYP-D4 in C-PCM water, in PySCF, 3 runs (33 atoms): 711 to 1,032 s each on 8 vCPUs (AMD EPYC).", "relaxation of the lowest candidates by B3LYP-D4 in C-PCM water, in PySCF, 3 runs (33 atoms): 445 to 657 s each on 8 vCPUs (AMD EPYC, Intel Xeon).", "vibrations by B3LYP-D4 in C-PCM water, in PySCF, 6 runs (33 atoms): 647 to 876 s each on 32 vCPUs (AMD EPYC, Intel Xeon).", "search by a learned potential (OrbMol-v2) plus a model of solvation, 3 runs (14 to 18 atoms): 19 to 397 s each on 16 vCPUs (AMD EPYC, Intel Xeon).", "relaxation of the lowest candidates by B3LYP-D4 in C-PCM water, in PySCF, 5 runs (2 to 18 atoms): 12 to 288 s each on 4 vCPUs (AMD EPYC).", "vibrations by B3LYP-D4 in C-PCM water, in PySCF (18 atoms): 165 s on 16 vCPUs (AMD EPYC).", "vibrations by B3LYP-D4 in C-PCM water, in PySCF, 4 runs (2 to 15 atoms): 7 to 250 s each on 4 vCPUs (AMD EPYC).", "search by a learned potential (OrbMol-v2) plus a model of solvation, 2 runs (2 to 6 atoms): 11 to 18 s each on 4 vCPUs (AMD EPYC).", "def2-TZVPD single points in PySCF, in four functionals in SMD water, and in ωB97M-V also in C-PCM and a vacuum, 11 runs (2 to 33 atoms): 11 to 1,450 s each on 4 vCPUs (AMD EPYC, Intel Xeon)."]}